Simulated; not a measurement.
{"material": "amorphous SiO₂/largely crystalline HfO₂ with an oxide layer of 50% Ce and 50% Gd, at 10.9×10¹⁴ cations/cm²", "family": "thinner and thicker dipole layers between amorphous silica and largely crystalline hafnia", "design": {"dopant": "Ce", "codopant": "Gd", "share": 50, "cations": 12}, "added_cations_1e14_per_cm2": {"Ce": 5.44, "Gd": 5.44}, "method": "Learned potentials made this structure. NEP89 quenched the two films, and PET-MAD relaxed them, and then, with every mass set to 25 u, melted the middle of the stack at 5000 K, held it at 3200 K for 4.5 ps, cooled it to 1400 K in 9 ps and then to 100 K, and relaxed it. r²SCAN in VASP at 420 eV (PAW, Γ point, dipole correction) then relaxed it for up to 12 steps, towards 0.12 eV/Å. Atoms tagged 0 stayed where the potentials put them, and those tagged 2 moved as one body. A threshold shift is the vacuum step of a blank, which is the same stack with a layer of HfO₂, less this stack's. The learned potential is poor for open 4f shells, so it melted Y in place of Gd, and only the DFT relaxation tells the two apart. There Gd is trivalent, with its 4f electrons held in the core, so their levels are left out of the gap. Our DFT code has no PAW file of Eu, Gd or Yb with 4f in the core, so VASP calculated these cells. The undoped ones are our DFT code's. The blank's layer has as many cations as this one. What HSE06 adds to the blank is taken from a blank with eight. No cell was tested for whether bonds still join the silica to the hafnia.", "check_against_measurements": "At this dose the method failed its check. With La, Al and Y, mean shifts from the blank were 0.37 V off, where predicting no shift gives 0.29, though the three came out in the measured order. From the stack with no layer, which wasn't the check's zero, they were 0.20 V off. The measured values were interpolated or scaled from other doses, and the other elements and quantities are unchecked at this one. No measured shift was compared for Ce. Measured with Gd alone, in other stacks: about −0.35 V from a cap of unknown dose, though +0.11 V without the gate's silicon overlayer (Caraveo-Frescas et al., Applied Physics Letters, 2012).", "limits": "There is no silicon channel, gate metal or fixed charge, and the layer was put at the interface by hand. The potentials have no explicit long-range electrostatics. PET-MAD's energies favour large dipoles more than r²SCAN's do, so it probably exaggerates differences between layers. The slab's free faces can set its gap. The melt's height is fixed by an assumed volume for each oxide, which the added thickness mostly repeats.", "note": "This is one small glass. Its step scatters from glass to glass by 0.6 to 1.2 V, depending on the layer, so only the mean of many is a prediction. A state's shares are of its weight inside VASP's PAW spheres, and another division would give other shares.", "zero_of_the_shifts": "The blank only adds HfO₂ to HfO₂, which should shift nothing, yet its vacuum step lies 0.41 ± 0.05 V from that of the stack with no layer, for an unknown cause. So the zero of these shifts is unsure by about that much, and those from the blank were mostly more negative than the measured ones.", "threshold_shift_of_all_cells_V": {"mean": -0.702, "standard_error": 0.07, "cells": 125, "mean_from_the_stack_with_no_layer": -0.285}, "r2SCAN": {"vacuum_step_hafnia_less_silica_eV": -2.165, "slab_gap_eV": 1.059, "highest_filled_state_shares": {"Si": 0.0, "O": 0.94, "Hf": 0.0, "Ce": 0.02, "Gd": 0.04}, "lowest_empty_state_shares": {"Si": 0.0, "O": 0.02, "Hf": 0.0, "Ce": 0.98, "Gd": 0.0}, "threshold_shift_V": -0.085, "largest_force_left_eV_per_angstrom": 0.325, "dopants": {"Ce": {"effective_coordination_number": 5.56, "oxygen_bond_angstrom": 2.266, "share_of_its_oxygens_on_Si": 0.32, "share_of_its_oxygens_on_Hf": 0.46}, "Gd": {"effective_coordination_number": 5.82, "oxygen_bond_angstrom": 2.293, "share_of_its_oxygens_on_Si": 0.31, "share_of_its_oxygens_on_Hf": 0.53}}, "Si_O_Si_bridges": 41, "oxygens_on_one_Si": 14, "O_O_bonds": 0}, "structure_from_the_learned_potentials": {"cell_angstrom": [10.5, 10.5, 31.0], "elements": "Si O O O O Si Si O O O Si O Si O O Si Si O Si Si O O O O O O O Si O O Si O O O O O O O Si O Si Si O O Si O Si O O O O Si O O O O Si O O O Si O O Si O O Si O O Si Si Si O Hf Hf O O O O O O O O Hf O Hf O O O O O Hf O Hf O Hf O O O O O Hf Hf O O Hf Hf O O O O O Hf Hf O O O O Hf Hf O O O O Hf Hf O O O O Hf Hf O O Hf Hf O Hf Hf O O O Hf O O Ce O Gd Ce O O O Gd Gd O O O O Gd O O O Gd O Ce Gd O O O O O Ce O O O Ce Ce", "tags": "000001011011011100101010101100101100001101100101011011011110000110100100221222121111112221212121122121112212111222111122122112111222222112212211111111111111111111111111111111111", "positions_angstrom": [[2.89, 8.423, 5.922], [7.888, 6.806, 6.27], [8.286, 2.009, 7.248], [9.665, 8.575, 5.774], [4.387, 8.602, 5.347], [6.87, 10.303, 18.597], [6.776, 9.222, 8.804], [4.297, 3.62, 9.806], [0.58, 4.633, 12.925], [8.072, 8.752, 7.94], [1.505, 0.874, 12.522], [10.296, 6.064, 10.722], [1.938, 3.24, 6.989], [7.314, 0.08, 9.465], [0.827, 10.457, 15.907], [9.289, 5.011, 9.959], [1.843, 8.073, 8.463], [3.144, 2.26, 6.509], [0.219, 6.116, 12.299], [1.388, 6.0, 6.464], [6.094, 1.943, 10.704], [4.971, 0.527, 5.757], [3.058, 0.602, 12.534], [1.742, 9.541, 5.565], [8.026, 4.783, 10.91], [8.966, 5.626, 8.458], [7.326, 7.374, 15.152], [1.855, 3.639, 12.893], [0.643, 9.047, 7.922], [0.4, 2.81, 6.685], [10.145, 2.032, 10.184], [2.182, 4.626, 6.226], [6.805, 7.243, 12.194], [1.004, 3.999, 19.147], [7.006, 9.18, 5.512], [5.868, 2.868, 6.201], [1.496, 6.551, 7.995], [10.315, 5.756, 6.166], [2.665, 6.966, 11.014], [6.077, 8.371, 9.994], [8.16, 8.385, 6.345], [7.383, 0.934, 10.828], [0.726, 10.132, 13.24], [10.125, 0.452, 6.294], [8.85, 5.644, 6.835], [0.7, 1.286, 11.174], [0.329, 9.528, 6.384], [2.159, 8.159, 10.023], [4.987, 1.571, 8.26], [10.191, 3.631, 9.883], [5.386, 9.196, 12.628], [9.874, 1.693, 7.266], [7.558, 10.486, 12.109], [4.187, 7.206, 11.457], [2.157, 7.042, 5.487], [9.464, 6.58, 13.19], [5.565, 8.044, 11.513], [2.649, 5.59, 10.177], [9.107, 0.516, 14.473], [5.635, 9.435, 7.677], [4.702, 1.822, 6.668], [6.578, 3.609, 8.563], [3.113, 8.473, 7.539], [10.417, 10.048, 14.631], [1.643, 6.93, 12.281], [1.97, 3.516, 8.574], [2.744, 4.007, 9.94], [10.328, 1.296, 8.751], [8.047, 4.34, 6.371], [5.506, 2.668, 9.373], [7.188, 3.207, 7.093], [5.518, 9.542, 6.063], [3.413, 2.299, 23.826], [10.412, 0.829, 25.219], [1.596, 8.086, 20.113], [6.908, 2.298, 23.83], [5.157, 4.786, 25.595], [5.163, 7.227, 25.646], [10.492, 6.598, 20.597], [5.164, 10.036, 25.592], [3.688, 1.023, 19.765], [9.772, 8.615, 14.898], [8.509, 8.851, 21.998], [3.554, 10.279, 21.538], [3.584, 3.57, 19.717], [10.254, 4.582, 20.791], [10.409, 4.826, 23.638], [10.407, 7.55, 23.833], [10.418, 10.078, 23.634], [9.042, 4.342, 19.049], [1.665, 10.033, 25.59], [8.877, 7.87, 20.178], [3.41, 4.827, 23.64], [5.164, 2.358, 20.31], [10.41, 2.301, 23.832], [6.825, 4.905, 21.516], [1.848, 8.876, 21.966], [3.411, 7.548, 23.836], [8.658, 4.786, 25.594], [1.483, 8.906, 18.284], [6.915, 7.546, 23.827], [1.917, 2.198, 19.819], [10.314, 4.095, 17.417], [9.17, 8.17, 18.224], [1.665, 1.974, 25.642], [3.413, 0.828, 25.217], [7.244, 4.616, 18.02], [8.656, 7.23, 25.653], [5.581, 9.627, 17.928], [1.811, 1.247, 17.942], [8.649, 4.003, 21.871], [3.417, 10.072, 23.635], [6.911, 6.08, 25.222], [8.659, 3.416, 24.121], [6.574, 1.021, 19.64], [5.252, 8.947, 21.895], [6.001, 1.985, 14.37], [10.49, 1.466, 19.872], [6.91, 0.831, 25.221], [8.66, 8.666, 24.118], [5.184, 3.614, 21.983], [1.658, 4.782, 25.594], [8.664, 10.039, 25.586], [7.573, 6.409, 20.442], [1.617, 1.903, 15.97], [1.66, 8.664, 24.118], [1.854, 1.033, 21.58], [8.553, 1.04, 21.816], [0.621, 6.013, 17.15], [5.158, 1.979, 25.648], [5.16, 3.418, 24.12], [5.164, 8.664, 24.119], [1.654, 7.225, 25.648], [6.911, 10.076, 23.637], [10.406, 6.078, 25.224], [6.986, 10.369, 21.608], [1.416, 3.74, 21.693], [1.661, 3.416, 24.118], [3.408, 6.078, 25.226], [2.685, 6.395, 19.965], [8.658, 1.979, 25.648], [6.912, 4.824, 23.639], [10.374, 0.336, 21.612], [5.23, 1.01, 21.851], [8.688, 1.854, 10.816], [2.644, 5.567, 17.792], [7.22, 9.193, 19.808], [4.558, 0.124, 14.067], [5.258, 7.61, 19.795], [5.159, 6.164, 21.31], [6.021, 4.937, 14.282], [3.5, 1.383, 15.712], [9.283, 7.105, 16.364], [3.333, 4.933, 21.438], [6.453, 3.884, 19.775], [6.62, 10.052, 15.058], [8.676, 4.95, 16.557], [8.079, 0.232, 17.631], [7.613, 5.432, 12.873], [1.286, 2.203, 13.603], [2.225, 3.354, 11.335], [3.473, 9.003, 19.953], [10.342, 10.449, 18.135], [6.468, 6.442, 17.899], [7.696, 8.964, 13.597], [3.336, 9.88, 17.619], [3.122, 4.051, 13.752], [6.49, 3.152, 16.887], [10.366, 9.383, 20.239], [3.966, 7.5, 17.897], [4.193, 5.417, 16.395], [5.37, 7.459, 16.137], [1.798, 3.768, 16.574], [10.009, 2.278, 16.607], [4.019, 8.994, 15.617], [4.759, 3.65, 15.132], [7.619, 1.507, 15.686]]}, "structure_after_r2SCAN": {"cell_angstrom": [10.5, 10.5, 31.0], "elements": "Si O O O O Si Si O O O Si O Si O O Si Si O Si Si O O O O O O O Si O O Si O O O O O O O Si O Si Si O O Si O Si O O O O Si O O O O Si O O O Si O O Si O O Si O O Si Si Si O Hf Hf O O O O O O O O Hf O Hf O O O O O Hf O Hf O Hf O O O O O Hf Hf O O Hf Hf O O O O O Hf Hf O O O O Hf Hf O O O O Hf Hf O O O O Hf Hf O O Hf Hf O Hf Hf O O O Hf O O Ce O Gd Ce O O O Gd Gd O O O O Gd O O O Gd O Ce Gd O O O O O Ce O O O Ce Ce", "tags": "000001011011011100101010101100101100001101100101011011011110000110100100221222121111112221212121122121112212111222111122122112111222222112212211111111111111111111111111111111111", "positions_angstrom": [[2.89, 8.423, 5.922], [7.888, 6.806, 6.27], [8.286, 2.009, 7.248], [9.665, 8.575, 5.774], [4.387, 8.602, 5.347], [6.908, 10.614, 18.252], [6.776, 9.222, 8.804], [4.306, 3.726, 9.727], [0.572, 4.604, 12.85], [8.072, 8.752, 7.94], [1.668, 0.886, 12.317], [10.301, 6.105, 10.711], [1.938, 3.24, 6.989], [7.295, 0.06, 9.533], [1.03, 10.586, 15.604], [9.276, 5.042, 9.973], [1.843, 8.073, 8.463], [3.144, 2.26, 6.509], [0.26, 6.125, 12.275], [1.388, 6.0, 6.464], [6.052, 2.05, 10.668], [4.971, 0.527, 5.757], [3.227, 0.691, 12.226], [1.742, 9.541, 5.565], [8.067, 4.788, 10.996], [8.966, 5.626, 8.458], [7.376, 7.542, 14.762], [1.889, 3.669, 12.797], [0.643, 9.047, 7.922], [0.4, 2.81, 6.685], [10.134, 2.055, 10.158], [2.182, 4.626, 6.226], [7.039, 7.244, 11.983], [1.009, 4.208, 18.761], [7.006, 9.18, 5.512], [5.868, 2.868, 6.201], [1.496, 6.551, 7.995], [10.315, 5.756, 6.166], [2.708, 6.963, 11.0], [6.036, 8.365, 9.955], [8.16, 8.385, 6.345], [7.306, 1.032, 10.814], [0.973, 10.073, 13.002], [10.125, 0.452, 6.294], [8.85, 5.644, 6.835], [0.748, 1.33, 11.077], [0.329, 9.528, 6.384], [2.203, 8.169, 10.025], [4.987, 1.571, 8.26], [10.154, 3.648, 9.87], [5.456, 8.94, 12.701], [9.874, 1.693, 7.266], [7.147, 10.768, 12.207], [4.261, 7.08, 11.418], [2.157, 7.042, 5.487], [9.563, 6.622, 13.228], [5.646, 7.913, 11.466], [2.6, 5.613, 10.144], [9.338, 0.628, 14.063], [5.635, 9.435, 7.677], [4.702, 1.822, 6.668], [6.578, 3.609, 8.563], [3.113, 8.473, 7.539], [10.599, 10.129, 14.36], [1.704, 6.907, 12.285], [1.97, 3.516, 8.574], [2.751, 4.049, 9.886], [10.328, 1.296, 8.751], [8.047, 4.34, 6.371], [5.467, 2.719, 9.326], [7.188, 3.207, 7.093], [5.518, 9.542, 6.063], [3.477, 2.631, 23.423], [10.476, 1.16, 24.816], [1.646, 8.352, 19.748], [6.972, 2.63, 23.427], [5.221, 5.118, 25.193], [5.227, 7.559, 25.244], [10.522, 6.857, 20.215], [5.228, 10.367, 25.189], [3.748, 1.314, 19.471], [9.863, 8.766, 14.746], [8.607, 9.202, 21.62], [3.62, 10.554, 21.15], [3.602, 3.834, 19.326], [10.293, 4.854, 20.388], [10.473, 5.158, 23.236], [10.471, 7.882, 23.43], [10.482, 10.409, 23.232], [9.057, 4.613, 18.614], [1.729, 10.364, 25.187], [8.938, 8.169, 19.85], [3.474, 5.159, 23.237], [5.206, 2.651, 19.949], [10.474, 2.633, 23.43], [6.867, 5.23, 21.107], [1.93, 9.16, 21.594], [3.475, 7.879, 23.433], [8.722, 5.118, 25.191], [1.539, 9.002, 17.883], [6.979, 7.878, 23.424], [1.961, 2.426, 19.456], [10.33, 4.222, 17.019], [9.223, 8.451, 17.916], [1.729, 2.306, 25.239], [3.477, 1.16, 24.814], [7.268, 4.778, 17.601], [8.72, 7.562, 25.251], [5.604, 9.905, 17.658], [1.918, 1.417, 17.625], [8.684, 4.333, 21.457], [3.481, 10.404, 23.232], [6.975, 6.412, 24.82], [8.723, 3.748, 23.718], [6.63, 1.354, 19.272], [5.321, 9.265, 21.485], [6.215, 2.372, 14.027], [10.535, 1.721, 19.482], [6.974, 1.162, 24.818], [8.724, 8.998, 23.715], [5.253, 3.935, 21.593], [1.722, 5.114, 25.192], [8.728, 10.371, 25.184], [7.596, 6.743, 20.047], [1.738, 2.048, 15.689], [1.724, 8.995, 23.715], [1.887, 1.294, 21.202], [8.615, 1.361, 21.422], [0.572, 6.129, 16.765], [5.222, 2.311, 25.246], [5.224, 3.75, 23.718], [5.228, 8.996, 23.717], [1.718, 7.556, 25.245], [6.975, 10.408, 23.235], [10.47, 6.41, 24.821], [7.044, 10.71, 21.232], [1.433, 4.029, 21.301], [1.725, 3.748, 23.716], [3.472, 6.41, 24.823], [2.653, 6.633, 19.544], [8.722, 2.311, 25.245], [6.976, 5.156, 23.236], [10.414, 0.611, 21.222], [5.298, 1.321, 21.492], [8.712, 1.79, 10.851], [2.588, 5.754, 17.497], [7.301, 9.514, 19.455], [4.856, 0.33, 13.673], [5.337, 7.944, 19.325], [5.207, 6.486, 20.839], [5.781, 5.429, 14.212], [3.651, 1.563, 15.384], [9.174, 7.226, 16.132], [3.382, 5.234, 21.044], [6.466, 4.208, 19.379], [6.863, 10.347, 14.859], [8.679, 4.929, 16.046], [8.133, 0.506, 17.292], [7.663, 5.487, 12.986], [1.417, 2.179, 13.452], [2.272, 3.36, 11.267], [3.514, 9.252, 19.558], [10.397, 10.633, 17.76], [6.71, 6.663, 17.333], [7.855, 9.08, 13.36], [3.404, 10.002, 17.136], [3.115, 4.154, 13.674], [6.541, 3.218, 16.583], [10.464, 9.64, 19.87], [4.078, 7.657, 17.475], [4.369, 5.293, 16.46], [5.313, 7.354, 15.57], [1.818, 3.914, 16.267], [10.108, 2.348, 16.262], [4.199, 9.146, 15.205], [4.799, 3.706, 14.997], [7.852, 1.701, 15.314]]}, "run_times": ["melt and quench of 2 cells with the learned potential PET-MAD, 64 runs (177 atoms): 2,506 to 5,642 s each on 4 vCPUs (AMD EPYC, Intel Xeon).", "r²SCAN relaxation in VASP, 128 runs (177 atoms): 2,319 to 20,330 s each on 16 vCPUs (AMD EPYC, Intel Xeon).", "HSE06 single point in VASP, 4 runs (177 atoms): 1,984 to 5,320 s each on 16 vCPUs (AMD EPYC)."]}